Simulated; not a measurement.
{"formula": "Bi2O3", "space_group": "P-42_1c", "property": "point defect", "of": {"defect": "F on O's site", "site": ["O", "8e", 0.1794, 0.2111, 0.5467]}, "method": {"name": "DD-RSH-CAM supercell at one k-point, with the atoms held where r²SCAN left them after a search in PBEsol, and corrected for its size", "program": "VASP 6.6.1, with our DFT code for the band gap and the permittivities, and pydefect 0.10.1 for the correction", "known_error": "Seventeen donors' levels were 0.19 eV from measured ones on average, but the six deeper than 0.1 eV were 0.4 off and the worst 1.7."}, "notes": ["Charges from +1 to −1 were calculated, in a supercell of 60 atoms whose images lie 9.7 Å apart. There, at one mean-value k-point, away from Γ, VASP relaxed eleven defect structures with PBEsol, and then, with r²SCAN, the best at each charge that the defect held. A relaxation stops, often at its first step in the second functional, once it is predicted to gain under 4 meV more in the first or 8 meV in the second, and that gain is counted. One that runs out of steps may have up to 50 meV left. The size correction (after Kumagai and Oba) uses a static permittivity of 19 to 42 by axis. Of two sites it is on the one that is lowest at a charge of +1, by 0.92 eV in PBEsol. Its other charges were started only there, and on another site its levels may differ.", "Only the nearest neighbours are listed, so longer bonds may be left out.", "The remaining notes are on the crystal's structure and ground state.", "A real form can lie above another if it is made at high pressure or temperature. DFT can also misrank two forms, as r²SCAN puts rutile above anatase, and hcp Co above bcc.", "With spin–orbit coupling a gap in r²SCAN is usually too narrow, so it needn't be nearer the real one than the gap without."], "caution": "Some of these results are doubtful; see the notes after them.", "structure": {"cell": {"a": 7.851, "c": 5.637}, "sites": [["Bi", "8e", 0.0271, 0.2586, 0.243], ["O", "4d", 0, 0.5, 0.4018], ["O", "8e", 0.1794, 0.2111, 0.5467]], "relaxed_in": "r²SCAN", "starting_structure": "a measured one from the Crystallography Open Database"}, "values": {"host_band_gap_eV": 3.27, "stable_charges": [1, 0], "transition_levels": [{"charges": "+1/0", "above_valence_band_eV": 3.27, "below_conduction_band_eV": 0.0, "kind": "shallow donor"}]}, "ground_state": {"method": "r²SCAN", "program": "our DFT code", "energy_above_hull_meV_per_atom": 8, "magnetic_order": "none"}, "notes_on_the_results": {"notes": ["VASP then ran DD-RSH-CAM on two of the defect's structures and on the perfect cell, with the atoms held. Those are the states that were stable in r²SCAN or might become so, and the hybrid hasn't tested any other charge. The valence-band top is the perfect cell's highest level, moved by r²SCAN's step from its k-point to the true top, and the gap of 3.3 eV is DD-RSH-CAM's by our DFT code. These values leave out spin–orbit coupling, which narrows the ground state's gap by 0.17 eV. DD-RSH-CAM's share of exact exchange falls from 100% at short range to 18% at long range, which is the inverse of the crystal's electronic permittivity, and is half way between at 0.4 Å.", "As the Fermi level rises through the gap, the defect's charge goes from +1 to 0. (+1/0) is shallow: no deeper state of its electron was found, and a hydrogen-like model with a calculated band mass of 0.35 free-electron masses binds it by under 0.01 eV. No negative state was found to be stable in the gap.", "Counting from the valence-band top, the study from r²SCAN's energies, in HSE06's gap of 2.7 eV, has (+1/0) shallow, under 0.01 eV from the conduction-band bottom by a hydrogen-like model.", "At a charge of +1, it has 3 Bi at 2.35 to 2.64 Å and 1 O at 2.82 Å, where O had 3 Bi at 2.12 to 2.38 Å and 1 O at 2.79 Å.", "In DD-RSH-CAM some of the charge is in a band at a charge of 0, so that state is left out.", "At a charge of −1 the extra electrons spread widely from each of the search's usual starting structures that settled in PBEsol, whose conduction band lies too low. So four distorted starting structures were relaxed again at a k-point where that band lies 0.43 eV higher. None gave a settled structure with those electrons localised in the gap. A DX centre isn't ruled out.", "These further numbers aren't settled. A state at a charge of 0 isn't counted, since some of the charge is in a band. If it is counted, then by DD-RSH-CAM's own states, at +1 and 0, (+1/0) lies 0.42 eV inside the conduction band. The energy of so spread an electron depends on the cell. At its one k-point, the perfect crystal's lowest empty level lies 0.63 eV above the conduction-band bottom, and the electron gains up to 0.31 eV by exchange with itself.", "A shallow level's depth isn't the hybrid's own, since the model takes its mass and permittivity from the study in r²SCAN. In our tests on nine oxides of Zn, Cd or main-group metals, DD-RSH-CAM's gap was always wider than the measured one, by 0.7 eV on average. So this gap may be too wide, and levels may lie nearer one edge or both than is given.", "The remaining notes are on the crystal's structure and ground state.", "The crystal lies 8 meV per atom above another structure of this formula, a measured one (COD 1526458) in space group P2_1/c.", "Without spin–orbit coupling, a wide gap in r²SCAN of an oxide of Bi is typically within about 10% of the measured edge of absorption."]}, "run_times": {"this_property": ["Our DFT code, r²SCAN DFPT permittivity and Born charges with their ground state (20 atoms, 48 k-points, further k-points of its own for the field's response): 30 s on 16 vCPUs (AMD EPYC).", "Our DFT code, RPA@r²SCAN dielectric matrix at one q-point with its ground state (20 atoms, 2 k-points, 1,449 empty bands, 150 eV screening cutoff): 38 s on 16 vCPUs (AMD EPYC).", "Our DFT code, DD-RSH-CAM single point (20 atoms, 36 k-points): 94 s on 16 vCPUs (AMD EPYC).", "Our DFT code, r²SCAN single point (20 atoms, 24 k-points): 14 s on 4 vCPUs (AMD EPYC).", "Our DFT code, HSE06 single point (20 atoms, 36 k-points): 66 s on 16 vCPUs (AMD EPYC).", "Our DFT code, r²SCAN single point with band energies (20 atoms, 54 k-points, bands at 4 k-points): 16 s on 4 vCPUs (AMD EPYC).", "Our DFT code, r²SCAN DFPT Γ-point phonons, permittivity and Born charges with their ground state (20 atoms, 48 k-points, further k-points of its own for the field's response): 80 s on 16 vCPUs (AMD EPYC).", "pydefect, finite-size charge corrections, 11 runs: 2 to 3 s each on 4 vCPUs, summing to 25 s.", "Its runs, timed or not, include those on the perfect crystal, and the semilocal search for the defect's structures."]}}